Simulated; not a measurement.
{"what": "The passage of one Si atom through monolayer 1H-MoS₂ with two S vacancies, one in each face and as close as they can be.", "series": ["Non-metal atoms through monolayer 1H-MoS₂ with two S vacancies, one in each face and as close as they can be (the atom changes)", "Si atoms through openings in monolayer 1H-MoS₂ (the opening changes)", "Si atoms through sheets with two chalcogen vacancies, one in each face and as close as they can be (the sheet changes)"], "method": "Plane-wave PAW DFT in VASP 6.6.1, with Gaussian smearing of 0.01 eV, and a correction of the energy for the cell's dipole. Structures, and every value that names no other method, are from r²SCAN+rVV10 on Γ alone, at its own lattice constant. Structures, paths and vibrations are on quicker settings (450 eV, coarser grids and softer datasets), and the values under energies are single points at 500 eV. At each minimum and top the next lower total moment was tried too. So was the next higher, if the free guest and the empty sheet have that much, if moments were opposed, or if the gap for turning a spin was under 1.2 eV. Where a low-lying state had two or more unpaired electrons on separate atoms, one start with those opposed was tried as well. The values of HSE06+D3(BJ), rev-vdW-DF2, RPBE+D3(0) are single points at those structures, from r²SCAN+rVV10's lowest spin state and any of another total within 0.4 eV, and not their own minima or saddles. D3 is added by the library dftd3, with no three-body term. Each value under energies includes the change that r²SCAN+rVV10 gave on a shifted 2×2 k-mesh. The periodic cell is neutral, with one guest, and the sheet free-standing, with no substrate or field. Spin is collinear, with no spin–orbit coupling. Energies are static, with no zero-point or thermal terms, except where they say so.", "search": "The learned potential PET-MAD-S 1.6 proposed the structures: it dropped the atom on up to ten spots of each face (or of one, where they're alike) and put it at 16 random places in the sheet, all within 2.4 Å of the defect's middle, and relaxed 12 ways through, of which 1 had its minima relaxed in DFT. The minima and tops given here were then relaxed in r²SCAN+rVV10, with every atom free and the cell fixed, by our own optimiser. A hop's images were roughly relaxed across it, each with a spring to its proposed place, and its saddle was then converged with no spring. A saddle's order was tested only in the guest's own vibrations. The atom was also dropped into the widest channel in r²SCAN+rVV10 itself, and straight over the potential's best landing if that lay within the sheet and no other drop had reached it. The path is the lowest over all those hops, which may be joined through copies by symmetry. Hops that looked far lower than the highest weren't climbed. No path was tried on which the atom stays behind in place of one of the sheet's, or carries one away, so a lower route may exist.", "lab_check": "This kind missed its only measured barrier: r²SCAN+rVV10 gives 4.2 eV for H through flat graphene, four times the 1.0 eV that one lab infers for it (Sun et al., arXiv:1912.09220), perhaps of another process. H's binding to graphene is within 3% of a value inferred from its lifetime on graphite, and Si's bond in graphene's vacancy within 4% of its imaged length. Six of seven observed sites or moments are right. The exception is H on h-BN, which is seen on B in a thin film, and here rests unbonded. Nothing is checked for the chalcogenides, or for a barrier at a defect.", "known_errors": "The search can miss a lower path or minimum. Two random cases that were searched again, harder and from another seed, gave the same within 1 meV, which is too few to say how often. The cell's size is still untested for atoms. The other functionals are at the main one's lattice constant, so part of their spread is strain. In graphene and h-BN, RPBE gains about 0.8 eV for each Å by which the sheet's bonds lengthen in all, which can be most of a low barrier, and rev-vdW-DF2 a third of that. ", "definitions": "A minimum counts if the guest has pulled none of the sheet's atoms from its place and lies within 3.2 Å of the defect's axis, or else only where no other was found. A landing is the lowest such one that an atom dropped from that side relaxed into, which can lie within the sheet, or any lower one on the paths at over 2.1 Å from the middle on that side, if the way from there has the same top, or one that it slides on into, over humps of under 0.1 eV. A barrier is the path's top over that landing, so it leaves out the energy to get away again afterwards. The binding energy is the free atom's and the empty sheet's, less that of the deepest minimum that counts, which needn't lie on the path. A height is over the sheet's middle plane, as that lies about the atom.", "empty_sheet": {"cell": "Mo27S52", "lattice_constant_A": 3.176, "faces_are_alike": true, "widest_straight_channel_radius_to_the_nuclei_A": 1.73, "cell_moment_muB": 0, "gap_between_the_cells_levels_at_Γ_eV": {"r²SCAN+rVV10": 1.19, "HSE06+D3(BJ)": 1.69}, "about": "It was relaxed from the lowest form that an earlier search, in our DFT code, had found from starts near the plain cut. One whose atoms have hopped to other sites could be lower.", "largest_move_as_the_opening_relaxed_A": 0.19}, "free_atom_moment_muB": {"r²SCAN+rVV10": 2.0, "HSE06+D3(BJ)": 2.0, "rev-vdW-DF2": 2.0, "RPBE+D3(0)": 2.0}, "outcome": "In r²SCAN+rVV10 the top lies 1.7 eV under the free atom, so the barrier and any rate are only those of moving between two bound sites, and not of getting free. In r²SCAN+rVV10 the cell's moment is 0 μB at the upper landing and 4 at the top, so the barrier assumes that the spin changes freely on the way. From above the atom first stopped at a height of 2.1 Å, but a way with no hump of over 0.1 eV leads on from there to a minimum that is 0.72 eV lower, in r²SCAN+rVV10 on the quicker settings, if the spin changes freely. So that minimum is taken as the landing.", "energies": {"barrier_from_above_eV": {"r²SCAN+rVV10": 2.48, "HSE06+D3(BJ)": 2.39, "rev-vdW-DF2": 2.75, "RPBE+D3(0)": 2.65}, "binding_energy_eV": {"r²SCAN+rVV10": 4.2, "HSE06+D3(BJ)": 4.93, "rev-vdW-DF2": 4.14, "RPBE+D3(0)": 3.9}, "top_over_the_free_atom_eV": {"r²SCAN+rVV10": -1.72, "HSE06+D3(BJ)": -2.54, "rev-vdW-DF2": -1.38, "RPBE+D3(0)": -1.26}, "deepest_minimum_over_an_adatom_on_the_perfect_sheet_eV": {"r²SCAN+rVV10": -2.66, "HSE06+D3(BJ)": -3.25, "rev-vdW-DF2": -2.59, "RPBE+D3(0)": -2.32}, "top_over_an_adatom_on_the_perfect_sheet_eV": {"r²SCAN+rVV10": -0.18, "HSE06+D3(BJ)": -0.86, "rev-vdW-DF2": 0.17, "RPBE+D3(0)": 0.32}}, "agreement": {"barrier_from_above": "The 4 functionals span 0.36 eV (15% of r²SCAN+rVV10's value), and agree on the sign.", "binding_energy": "The 4 functionals span 1.03 eV (25% of r²SCAN+rVV10's value), and agree on the sign.", "top_over_the_free_atom": "The 4 functionals span 1.28 eV (74% of r²SCAN+rVV10's value), and agree on the sign."}, "with_tighter_settings": {"about": "r²SCAN+rVV10's energies over the free guest and the empty sheet, in eV, repeated at 600 eV with a finer grid and most metals' harder datasets, both without the finer k-mesh.", "landing_from_above": {"usual": -4.188, "tighter": -4.221}, "landing_from_below": {"usual": -4.188, "tighter": -4.221}, "top_of_the_path": {"usual": -1.682, "tighter": -1.745}}, "the_guest's_vibrations_per_cm": {"about": "Harmonic, and negative where imaginary. The sheet is held still, so the top's lowest, which is taken as the one along the path, can be real. Those under about 100, or 200 for H, are within the noise.", "at_the_landing_from_above": [350, 394, 395], "at_the_top": [-67, 464, 465]}, "what_zero_point_energy_would_add_to_the_barrier_eV": -0.01, "rates": {"about": "Passages a second of an atom at the upper landing, by harmonic transition-state theory with no tunnelling: the prefactor times exp(−barrier/kT). The prefactor has only the guest's own vibrations and zero-point energy, with the sheet held still and soft or imaginary modes taken as at least 50 cm⁻¹, so it's rough, by a factor of ten or more. It leaves out getting away on the far side, and the atom's leaving, pairing or etching the sheet by easier ways.", "at_25_C": {"log10_of_the_prefactor_per_s": 12.9, "log10_of_the_rate_per_s": {"r²SCAN+rVV10": -29.0, "HSE06+D3(BJ)": -27.5, "rev-vdW-DF2": -33.6, "RPBE+D3(0)": -31.9}, "spread_in_decades": 6.1}, "at_400_C": {"log10_of_the_prefactor_per_s": 12.9, "log10_of_the_rate_per_s": {"r²SCAN+rVV10": -5.7, "HSE06+D3(BJ)": -5.0, "rev-vdW-DF2": -7.7, "RPBE+D3(0)": -7.0}, "spread_in_decades": 2.7}}, "landing_from_above": {"height_A": 1.3, "nearest_neighbours_A": {"Mo": [2.33, 2.33, 2.33]}, "moment_in_the_guest's_paw_sphere_muB": 0.0, "guest_bader_charge_e": 0.32, "largest_move_of_a_sheet_atom_A": 0.32, "sheet_bonds_opened": ["Mo–Mo from 2.84 to 3.37 Å", "Mo–Mo from 2.84 to 3.38 Å", "Mo–Mo from 2.84 to 3.38 Å"], "cell_moment_muB": 0, "gap_between_the_cells_levels_at_Γ_eV": {"r²SCAN+rVV10": 1.18, "HSE06+D3(BJ)": 1.63}}, "top_of_the_path": {"height_A": -0.02, "nearest_neighbours_A": {"Mo": [2.25, 2.25, 2.25]}, "moment_in_the_guest's_paw_sphere_muB": 0.02, "guest_bader_charge_e": 0.52, "largest_move_of_a_sheet_atom_A": 0.61, "sheet_bonds_opened": ["Mo–Mo from 2.84 to 3.89 Å", "Mo–Mo from 2.84 to 3.89 Å", "Mo–Mo from 2.84 to 3.89 Å"], "cell_moment_muB": {"r²SCAN+rVV10": 4.0, "HSE06+D3(BJ)": 4.0, "rev-vdW-DF2": 4.0, "RPBE+D3(0)": 4.0}, "gap_between_the_cells_levels_at_Γ_eV": {"r²SCAN+rVV10": 0.54, "HSE06+D3(BJ)": 0.98}, "energy_of_deforming_the_sheet_alone_eV": 3.84}, "path": {"about": "From above to below, in r²SCAN+rVV10 on the quicker settings and the coarser mesh. Energies count from the landing from above, and the images' include the smearing's entropy. Images are only roughly relaxed, on springs, and can lie a few per cent over a saddle. Of two humps in a hop that mirror each other only one was climbed.", "steps": [{"minimum_eV": 0.0, "height_A": 1.3, "nearest_neighbours_A": {"Mo": [2.33, 2.33, 2.33]}}, {"hop": "climbed", "top_eV": 2.54, "images_height_A": [1.3, 0.91, 0.43, -0.02, -0.45, -0.91, -1.3], "images_eV": [0.0, 0.4, 1.53, 2.54, 1.49, 0.38, 0.0], "images_cell_moment_muB": [0.0, 0.0, 0.0, 4.0, 0.0, 0.0, 0.0]}, {"minimum_eV": 0.0, "height_A": -1.3, "nearest_neighbours_A": {"Mo": [2.33, 2.33, 2.33]}}], "crosses_this_far_from_the_axis_A": 0.0}, "structures": {"about": "Cartesian positions in Å, from r²SCAN+rVV10, of the guest and then of 24 of the sheet's atoms about its way.", "cell": [[14.29, 8.25, 0.0], [-14.29, 8.25, 0.0], [0.0, 0.0, 17.0]], "empty": ["Mo 3.12 -1.80 0.00", "Mo 1.42 0.82 0.00", "S 3.05 0.02 1.56", "S 3.05 0.02 -1.56", "Mo 4.72 0.92 0.00", "Mo -1.42 0.82 0.00", "Mo -3.15 3.62 0.00", "S -1.54 2.63 1.56", "S -1.54 2.63 -1.56", "Mo 0.00 3.60 0.00", "S 1.54 2.63 1.56", "S 1.54 2.63 -1.56", "Mo 3.15 3.62 0.00", "Mo -1.56 -4.54 0.00", "Mo -3.12 -1.80 0.00", "S -1.51 -2.65 1.56", "S -1.51 -2.65 -1.56", "Mo 1.56 -4.54 0.00", "Mo 0.00 -1.64 0.00", "S 1.51 -2.65 1.56", "S 1.51 -2.65 -1.56", "Mo -4.72 0.92 0.00", "S -3.05 0.02 1.56", "S -3.05 0.02 -1.56"], "landing_from_above": ["Si 0.00 0.00 1.35", "Mo 3.15 -1.82 0.04", "Mo 1.69 0.98 0.07", "S 3.22 0.03 1.61", "S 3.15 -0.01 -1.54", "Mo 4.78 0.91 -0.01", "Mo -1.69 0.97 0.07", "Mo -3.18 3.69 -0.01", "S -1.63 2.78 1.61", "S -1.57 2.73 -1.54", "Mo 0.00 3.63 0.04", "S 1.63 2.78 1.61", "S 1.57 2.73 -1.54", "Mo 3.18 3.69 -0.01", "Mo -1.60 -4.60 -0.01", "Mo -3.15 -1.82 0.04", "S -1.59 -2.81 1.61", "S -1.58 -2.72 -1.54", "Mo 1.60 -4.60 -0.01", "Mo 0.00 -1.95 0.07", "S 1.59 -2.81 1.61", "S 1.58 -2.72 -1.54", "Mo -4.78 0.91 -0.01", "S -3.22 0.03 1.61", "S -3.15 -0.01 -1.54"], "top_of_the_path": ["Si 0.00 0.00 -0.02", "Mo 3.15 -1.82 0.00", "Mo 1.95 1.12 0.00", "S 3.27 0.00 1.60", "S 3.27 0.00 -1.61", "Mo 4.85 0.89 0.00", "Mo -1.94 1.12 -0.01", "Mo -3.20 3.75 0.00", "S -1.63 2.83 1.60", "S -1.63 2.84 -1.61", "Mo 0.00 3.64 0.00", "S 1.63 2.83 1.60", "S 1.63 2.83 -1.61", "Mo 3.20 3.75 0.00", "Mo -1.65 -4.65 0.00", "Mo -3.15 -1.82 0.00", "S -1.63 -2.83 1.60", "S -1.64 -2.83 -1.61", "Mo 1.65 -4.65 0.00", "Mo 0.00 -2.25 -0.01", "S 1.64 -2.83 1.60", "S 1.64 -2.83 -1.61", "Mo -4.85 0.89 0.00", "S -3.27 0.00 1.60", "S -3.27 0.00 -1.61"]}, "run_times": ["r²SCAN+rVV10 relaxations of the perfect sheet's unit in VASP, at eight lattice constants (3 atoms): 1,317 s on 8 vCPUs (AMD EPYC).", "r²SCAN+rVV10 relaxation in VASP, with any trials of other spin states, 7 runs (79 to 80 atoms): 935 to 10,146 s each on 32 vCPUs (AMD EPYC, Intel Xeon).", "a search for resting places and paths, by the learned potential PET-MAD-S 1.6 (80 atoms): 1,015 s on 8 vCPUs (AMD EPYC).", "r²SCAN+rVV10 relaxation of one image across its path, in VASP, 7 runs (80 atoms): 1,801 to 6,659 s each on 16 vCPUs (AMD EPYC, Intel Xeon).", "r²SCAN+rVV10 search for the lowest crossing of two spin states, in VASP, 3 runs (80 atoms): 1,720 to 8,277 s each on 32 vCPUs (AMD EPYC, Intel Xeon).", "a relaxation of a path's image in VASP, with no result as it passed its time limit: 25,204 s on 16 vCPUs (AMD EPYC).", "r²SCAN+rVV10 relaxation of one image across its path, in VASP (80 atoms): 4,315 s on 32 vCPUs (AMD EPYC).", "r²SCAN+rVV10 search for a saddle in VASP, with the guest's vibrations and any trials of other spin states there (80 atoms): 7,139 s on 32 vCPUs (AMD EPYC).", "single points in VASP, with any trials of other spin states, by r²SCAN+rVV10, rev-vdW-DF2, RPBE+D3(0), 3 runs (79 to 80 atoms): 5,283 to 17,586 s each on 16 vCPUs (AMD EPYC, Intel Xeon).", "single points in VASP, with any trials of other spin states, by r²SCAN+rVV10, HSE06+D3(BJ), 3 runs (79 to 80 atoms): 3,409 to 13,666 s each on 32 vCPUs (AMD EPYC, Intel Xeon).", "single points in VASP, with any trials of other spin states, by r²SCAN+rVV10, 4 runs (1 to 80 atoms): 441 to 8,972 s each on 32 vCPUs (AMD EPYC, Intel Xeon).", "single points in VASP, with any trials of other spin states, by r²SCAN+rVV10 (79 atoms): 16,169 s on 16 vCPUs (Intel Xeon).", "the guest's vibrations by finite differences, in r²SCAN+rVV10, in VASP (80 atoms): 1,170 s on 16 vCPUs (Intel Xeon).", "single points in VASP, with any trials of other spin states, by r²SCAN+rVV10, rev-vdW-DF2, RPBE+D3(0) (1 atoms): 794 s on 8 vCPUs (AMD EPYC).", "single points in VASP, with any trials of other spin states, by r²SCAN+rVV10, HSE06+D3(BJ) (1 atoms): 502 s on 8 vCPUs (AMD EPYC).", "single points in VASP, with any trials of other spin states, by r²SCAN+rVV10 (1 atoms): 328 s on 8 vCPUs (AMD EPYC)."]}